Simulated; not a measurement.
{"formula": "Tl2CeBr5", "space_group": "Pnma", "property": "a calculation that gave no result", "of": {"calculation": "a core-hole calculation", "settings": {"element": "Br", "functional": "hse06"}}, "method": {"name": "a core-hole calculation in HSE06, for the crystal as relaxed in r²SCAN+U (U = 1 eV on Ce)", "program": "dft"}, "notes": ["The remaining notes are on the crystal's structure and ground state.", "In our tests on UO₂, CeO₂ and CeF₃, the gap in r²SCAN+U was about 1 to 3 eV too narrow (against the measured gaps in Chen and Kaltsoyannis, J. Phys. Chem. C 126, 11426, 2022; Lukens et al., Chemical Science, 2023; and Itoh et al., Journal of Luminescence, 2009).", "r²SCAN+U can choose the wrong magnetic order, or give one to a crystal that really has none."], "caution": "The crystal's structure or ground state is in some doubt; see the notes after the results.", "structure": {"cell": {"a": 13.401, "b": 9.298, "c": 8.525}, "sites": [["Tl", "8d", 0.1704, 0.0071, 0.0609], ["Ce", "4c", 0.0057, 0.25, 0.5749], ["Br", "4c", 0.0052, 0.25, 0.9298], ["Br", "4c", 0.1876, 0.25, 0.381], ["Br", "4c", 0.2912, 0.25, 0.8412], ["Br", "8d", 0.0746, 0.5453, 0.6723]], "relaxed_in": "r²SCAN+U (U = 1 eV on Ce)", "starting_structure": "a calculated one from the Alexandria database"}, "ground_state": {"method": "r²SCAN+U", "program": "dft", "energy_above_hull_meV_per_atom": 0, "magnetic_order": "ferromagnetic", "kind_of_order_is_decided_in_this_method": false}, "notes_on_the_results": {"notes": ["The electrons did not reach self-consistency.", "The remaining notes are on the crystal's structure and ground state.", "The magnetic order is undecided, since the lowest states are too close to rank with confidence.", "The gap depends on the order: in r²SCAN+U and on the same k-points, another state, with opposed spins and no net moment, has a gap that is 0.07 eV wider."]}, "run_times": {"this_calculation": ["HSE06 single point (32 atoms, 8 k-points, spin-polarised): 28 min on 16 vCPUs (Intel Xeon).", "PBEsol+U DFPT permittivity and Born charges with their ground state (32 atoms, 24 k-points, 144-point k-mesh for the field's response in a reduced basis, spin-polarised): 15 min on 32 vCPUs (Intel Xeon).", "pydefect, image-charge correction: 2 s on 4 vCPUs (AMD EPYC).", "HSE06 ΔSCF core-level binding energy from a ground state and a core-hole run, with its SCF unconverged (64 atoms, 4 k-points, spin-polarised): 16 min on 32 vCPUs (Intel Xeon).", "Together these used 24 vCPU-hours."]}}